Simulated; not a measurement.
{"formula": "HfPd", "space_group": "Cmcm", "property": "orbital make-up of the electronic states", "method": {"name": "r²SCAN, with Löwdin's projections of the states", "program": "our DFT code", "known_error": "In our tests on 61 crystals, our DFT code and VASP agreed within 0.05 eV on a centre and 1 point on a share nine times in ten, but another choice of orbitals often changes a share by 10 to 60% of itself, and typically moves a centre by 0.1 eV, or by 0.3 for an early metal's d and 0.7 for a metal's p."}, "notes": ["Our DFT code projects the states on free atoms' orbitals, made orthogonal by Löwdin's method, and our own script averages over energy, so counts and shares are approximate.", "A shell's centre is the mean energy of the middle 80% of its filled states, over all its element's atoms, and its marks are the means around their 10% and 90% points. Its count includes its share of the bonds, so a formally empty shell has one too.", "Energies are from the Fermi level, and states are counted down to −12 eV, or −17 for Hf 5d. A shell may have gaps between its marks, so its centre is a mean and needn't be a level. Weight in a distant band can pull a mark far out, and the centre too.", "Densities of states are of both spins, and are converged to about 5%, except beside narrow peaks and in dips. Those at the Fermi level are averaged over about 0.1 eV, so beside a steep edge they take in its tail.", "The rest of the states lies in shells that aren't named, such as most elements' outer s, or in no orbital, as between the atoms. Most metals' empty p shells aren't projected on, so their neighbours' counts and shares take in part of that weight.", "These states are calculated without spin–orbit coupling, which would split Hf 5d."], "structure": {"cell": {"a": 3.3, "b": 10.302, "c": 4.349}, "sites": [["Hf", "4c", 0, 0.1421, 0.25], ["Pd", "4c", 0, 0.4108, 0.25]], "relaxed_in": "r²SCAN", "starting_structure": "a calculated one from the Alexandria database"}, "values": {"filled_shells": {"Hf 5d": {"electrons_per_atom": 2.9, "centre_eV": -2.56, "lower_mark_eV": -5.3, "upper_mark_eV": -0.3}, "Pd 4d": {"electrons_per_atom": 9.1, "centre_eV": -4.18, "lower_mark_eV": -5.3, "upper_mark_eV": -2.9}}, "states_at_the_fermi_level_per_eV_per_atom": 0.57, "mean_states_per_eV_per_atom_in_ranges_from_the_fermi_level": {"−1.5 to 0 eV": 0.6, "−0.3 to 0 eV": 0.65, "0 to 0.3 eV": 0.47, "0 to 1.5 eV": 0.88}, "shares_at_the_fermi_level_percent": {"Hf 5d": 66, "Pd 4d": 10, "the rest": 24}, "states_at_the_fermi_level_per_eV_per_atom_of_its_element": {"Hf 5d": 0.76, "Pd 4d": 0.11}}, "ground_state": {"method": "r²SCAN", "program": "our DFT code", "energy_above_hull_meV_per_atom": 0, "magnetic_order": "none"}, "notes_on_the_results": {"notes": ["Within 1.5 eV of the Fermi level the density of states, per eV and atom and averaged over about 0.1 eV, is highest (1.31) at +0.60 eV. Within 1.5 eV of the Fermi level it is lowest (0.30) at the lower end of that range.", "The remaining notes are on the crystal's structure and ground state.", "The crystal's relaxation began in space group P2_1/m with 4 atoms in the primitive cell, and ended within 0.03 Å of the higher symmetry of space group Cmcm."]}, "run_times": {"this_property": ["Our DFT code, r²SCAN single point with density of states (4 atoms, 616 k-points, 4,095-point k-mesh for the density of states): 41 s on 16 vCPUs (Intel Xeon)."]}}